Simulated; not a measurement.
{"title": "an adsorbed WI₃ taking I from the terrace, and leaving as WI₄, on W(110) with 1 I on the cell's terrace", "sort": "a metal adatom's uptake of a ligand, and its desorption", "process": "chemical etching, by neutral molecules or atoms in a vacuum, with no ions, light or solvent", "equation": "*WI₃ + *I → WI₄(g)", "notation": "A star marks an atom or group that is bound to the metal, and (g) one molecule in the gas. The adatom is written with every ligand that touches it, whether or not that also touches the terrace.", "surface": "W(110), with one W adatom as *WI₃, and 1 further I on the terrace in each cell (0.9 per nm²). A learned potential relaxed 192 arrangements, and DFT 3 of the lowest that have just those ligands on the adatom, a further I near it and a whole terrace. The lowest that kept those ligands and the terrace in DFT is used, and another form may be lower.", "series": [{"series": "A metal's adatom takes a ligand from the terrace and desorbs (the element that it takes: I; the atoms of that element that it already has: 3; its other ligands, which are O atoms: 0; the atoms of that element on the cell's terrace: 1)", "what_changes": "the metal and its face", "here": "W on W(110)"}, {"series": "A metal's adatom takes a ligand from the terrace and desorbs (the metal and its face: W on W(110); the atoms of that element that it already has: 3; its other ligands, which are O atoms: 0; the atoms of that element on the cell's terrace: 1)", "what_changes": "the element that it takes", "here": "I"}, {"series": "A metal's adatom takes a ligand from the terrace and desorbs (the metal and its face: W on W(110); the element that it takes: I; its other ligands, which are O atoms: 0; the atoms of that element on the cell's terrace: 1)", "what_changes": "the atoms of that element that it already has", "here": 3}, {"series": "A metal's adatom takes a ligand from the terrace and desorbs (the metal and its face: W on W(110); the element that it takes: I; the atoms of that element that it already has: 3; its other ligands, which are O atoms: 0)", "what_changes": "the atoms of that element on the cell's terrace", "here": 1}], "method": {"slab": "The slab was cut from the bulk crystal, with 4 atomic layers. The lowest 2 are held at the bulk's places. For this record DFT relaxed all but the 32 held atoms of the slab's 69 (W₆₅I₄), in a periodic cell of 10.95 by 10.95 Å at 109° (1.13 nm²) that is 25 Å high.", "dft": "Plane-wave PAW DFT, with a cutoff of 510 eV (around which the plane waves fade out), a 3×3 mesh of k-points centred on Γ, Gaussian smearing of 0.2 eV and a dipole correction. Each gas is one molecule in a box, at the same cutoff. Structures were converged on r²SCAN+rVV10's own forces, to 0.03 eV/Å unless a doubt says otherwise, by our optimiser, in which a learned potential only chooses the next point. Each energy is then a single point with a search for lower electronic states, magnetic ones included. The values in rev-vdW-DF2 and RPBE are such single points on r²SCAN+rVV10's structures, and not those methods' own minima or saddles. RPBE has no dispersion term, so can put a state that dispersion binds, as it does a large adsorbed molecule, far too high.", "search": "Paths were searched with the potential PET-MAD (PET-MAD-S 1.6, learned from r²SCAN without spin), with D3(BJ) added. From 2 choices of reacting atoms it relaxed 80 poses with the bonds half made, tried to climb from 4 of them to saddles, and drove the bonds from 10 other starts, and found 7 paths, repeats included. The choices were of these sorts: with I pulled along the terrace; with I pulled off the terrace. 2 of the lowest paths were then tried in DFT. The record gives the lowest, preferring those without side reactions. A lower path, or another reaction altogether, may exist. Beside those counts, a second search from 24 new starts, with another learned potential, offered DFT one further path.", "zero_point_terms": "They are harmonic, from the vibrations of 9 atoms at and around the reacting bonds, with all the others held.", "warnings": "The optimiser's points go through the program's interface for dynamics, which can warn of a trajectory's energy whenever the search jumps to an unrelated structure. A real change of electronic state at a given structure shows against its single point, and is then listed as a doubt."}, "known_errors": ["This sort of step hasn't been checked against measurements. In a related check of 14 measured bonds of H, O, Cl and I atoms to metals, r²SCAN+rVV10 overbound by a mean 12% (28% in the four with a halogen), where RPBE erred by 5%.", "In 25 such steps whose site and path were searched again, from other seeds and harder, the barrier moved by a mean 0.09 eV (16%). It fell by 0.1 to 0.2 eV in four, and rose by 0.1 to 0.5 eV in six. ", "Energies are electronic ones, extrapolated to no smearing, with no zero-point, thermal or entropy terms and no spin–orbit coupling. They hold for this slab and coverage, and the slab's size wasn't varied for this case.", "The adatom stands for one that a step edge, an ion or earlier etching has supplied, and the cost of making it isn't included. Real metals often etch through a thicker reacted layer, or as dimers and trimers, which weren't calculated."], "doubts": ["The leaving molecule has an open shell, for which semilocal DFT without spin–orbit coupling is less sure. That bears only on the energies to the gas.", "Some of these results are doubtful; see the notes after them."], "reacting_bonds": {"mechanism_searched": "The adatom binds one more I, which may also stay bound to the terrace. The path ends at the adsorbed WI₄, if that has a minimum, and the desorption is then given only as an energy.", "bonds_to_form": ["W65–I69"], "bonds_free_to_break_or_stay": ["W62–I69", "W57–I69"]}, "outcome": "No saddle was found. The atoms were dragged into the product's bonding, and fell out of it when they were let go. So as far as it was followed, the step needs only the rise to the products apart. The rest of the way to the gas wasn't calculated.", "values": [{"quantity": "rise with no saddle", "definition": "The energy of the products apart less that of the surface before the step. r²SCAN+rVV10 found no saddle on the way. The other methods didn't test for one.", "eV": {"r²SCAN+rVV10": 8.01, "rev-vdW-DF2": 7.47, "RPBE": 5.3}, "agreement": "The slab's 2 methods with dispersion span 0.54 eV, or 7% of r²SCAN+rVV10's value.", "zero_point_term_to_add_eV": {"r²SCAN+rVV10": -0.03}}, {"quantity": "reaction energy", "definition": "The energy of the products apart less that of the surface before the step. It's negative where the step releases energy. The surface after was relaxed from this path's end, and may not be in its lowest form.", "eV": {"r²SCAN+rVV10": 8.01, "rev-vdW-DF2": 7.47, "RPBE": 5.3}, "agreement": "The slab's 2 methods with dispersion agree on the sign, and span 0.54 eV, or 7% of r²SCAN+rVV10's value. RPBE, without dispersion, has the same sign as r²SCAN+rVV10.", "zero_point_term_to_add_eV": {"r²SCAN+rVV10": -0.03}}, {"quantity": "reaction energy to the lowest adsorbed product found", "definition": "The energy of the lowest adsorbed product of a separate search, to which no path was calculated, less that of the surface before the step. In it the adatom is on 2 terrace atoms, and has I at 2.78 Å (on 2 terrace atoms), I at 2.78 Å (on 2 terrace atoms), I at 3.03 Å (on 3 terrace atoms) and I at 3.03 Å (on 3 terrace atoms).", "eV": {"r²SCAN+rVV10": 0.35, "rev-vdW-DF2": 0.29, "RPBE": 0.6}, "agreement": "The slab's 2 methods with dispersion agree on the sign, and span 0.06 eV, or 17% of r²SCAN+rVV10's value. RPBE, without dispersion, has the same sign as r²SCAN+rVV10."}, {"quantity": "desorption energy from the lowest adsorbed product found", "definition": "The energy of the products apart less that of this adsorbed product. No barrier to it was searched for.", "eV": {"r²SCAN+rVV10": 7.66, "rev-vdW-DF2": 7.18, "RPBE": 4.7}, "agreement": "The slab's 2 methods with dispersion agree on the sign, and span 0.48 eV, or 6% of r²SCAN+rVV10's value. RPBE, without dispersion, has the same sign as r²SCAN+rVV10."}], "states": {"about": "All of these are r²SCAN+rVV10's, unless a key names another method. An atom's number is its place in the cell, and a bonded neighbour is any atom within about 1.3 times the sum of the covalent radii, which at a saddle can be a mere contact. Energies count from the surface before the step, with any arriving gas far away. Atoms' moments are Hirshfeld's. Where a molecule has no bound empty level, its LUMO is a state of its box. A d band's centre is taken from 10 eV below the Fermi level to 5 eV above. The dipole is the whole cell's, and is positive where its positive end is on top.", "in_order": [{"state": "the surface before the step", "is": "a minimum", "energy_eV": 0.0, "lengths_Å": {"W65–I69": 4.81, "W62–I69": 2.84, "W57–I69": 2.84}, "bonded_neighbours_Å": {"W57": "10 W at 2.69 to 3.19, I69 2.84", "W62": "10 W at 2.69 to 3.19, I69 2.84", "W65": "W49 2.55, W54 2.58, W50 2.66, W53 3.16, I66 2.73, I67 2.88, I68 3.04", "I69": "W62 2.84, W57 2.84, W61 2.86"}, "bader_charges_e": {"W57": 0.06, "W62": 0.05, "W65": 0.32, "I69": -0.4}, "work_function_eV": 4.76, "d_band_centres_from_the_fermi_level_eV": {"W57": -0.34, "W62": -0.33, "W65": -0.18}, "dipole_e_Å": 0.2}, {"state": "the path's start", "is": "a minimum", "energy_eV": 0.0, "lengths_Å": {"W65–I69": 4.8, "W62–I69": 2.84, "W57–I69": 2.84}}, {"state": "the path's end", "is": "no minimum, but the point to which the atoms were dragged", "energy_eV": 7.52, "lengths_Å": {"W65–I69": 2.58, "W62–I69": 4.82, "W57–I69": 5.48}, "other_bonds_since_the_reactants": "W49–W65, W49–I67, W50–W65, W50–I68, W51–I68, W52–I67, W53–W65, W53–I67 and 3 more parted"}, {"state": "the surface after the step", "is": "a minimum", "bonded_neighbours_Å": {"W57": "10 W at 2.68 to 3.16", "W62": "10 W at 2.68 to 3.16"}, "bader_charges_e": {"W57": -0.06, "W62": -0.06}, "work_function_eV": 4.99, "dipole_e_Å": 0.06}, {"state": "the leaving gas", "is": "a molecule of WI₄", "lengths_Å": {"W65–I69": 2.58}, "bonded_neighbours_Å": {"W65": "I69 2.58, I66 2.58, I68 2.58, I67 2.58", "I69": "W65 2.58"}, "bader_charges_e": {"W65": 1.27, "I69": -0.32}, "moments_muB": {"molecule": 2.0, "W65": 1.5, "I66": 0.12, "I67": 0.12, "I68": 0.12}, "homo_lumo_gap_eV": {"r²SCAN+rVV10": 1.57}}]}, "structures": {"about": "Positions in Å of the reacting groups and the atoms that hold them, with the vacuum along +z. The minima and saddles are r²SCAN+rVV10's. The slab is periodic in its plane, so two bonded atoms may be printed a cell apart.", "the path's start": "W49 3.60 5.13 12.70; W50 2.77 7.71 12.72; W51 1.80 10.33 12.68; W52 4.56 2.54 12.65; W53 6.37 5.23 12.71; W54 5.52 7.77 12.67; W55 4.58 10.36 12.67; W57 -1.86 5.16 12.66; W61 0.92 5.11 12.68; W62 -0.01 7.76 12.66; W65 4.28 6.64 14.63; I66 3.65 6.51 17.28; I67 5.24 3.94 15.00; I68 3.26 9.47 15.00; I69 -0.48 6.14 14.95", "the surface after the step": "W49 3.65 5.16 12.64; W50 2.74 7.74 12.64; W51 1.83 10.32 12.64; W52 -6.39 2.58 12.64; W53 -4.56 5.16 12.64; W54 -5.48 7.74 12.64; W55 -2.74 0.00 12.64; W57 -1.82 5.16 12.64; W61 0.91 5.16 12.64; W62 0.00 7.74 12.64"}, "notes_on_the_results": {"doubts": ["Another form of this site rearranged as DFT relaxed it, and ended 0.24 eV below the one that is used.", "Another proposed path, which might be lower, came to nothing in DFT. It reacted in another way first.", "The program warned of the electronic state or energy of the path's end (density in vacuum)."]}, "run_times": ["search for an adatom's site with the learned potential PET-MAD and D3(BJ), 2 runs (69 atoms): 361 to 501 s each on 16 vCPUs (AMD EPYC).", "r²SCAN+rVV10 relaxation, with the learned potential PET-MAD choosing the steps, 9 runs (64 to 69 atoms): 124 to 1,144 s each on 16 vCPUs (AMD EPYC, Intel Xeon).", "r²SCAN+rVV10 single point, with a search for lower electronic states, 11 runs (64 to 69 atoms): 529 to 1,275 s each on 16 vCPUs (AMD EPYC, Intel Xeon, Intel Xeon 6975P-C).", "r²SCAN+rVV10 relaxations of a molecule in the DFT code, from several shapes and spins (5 atoms): 919 s on 8 vCPUs (Intel Xeon).", "search for the step's paths with the learned potential PET-MAD and D3(BJ) (69 atoms): 746 s on 16 vCPUs (AMD EPYC).", "starts for a second search with the learned potential PET-MAD and D3(BJ) (69 atoms): 156 s on 8 vCPUs (AMD EPYC).", "searches for saddles and their ends with a learned potential, and not DFT (69 atoms): 36 s on one shared H100.", "single points on a second search's paths with the learned potential PET-MAD and D3(BJ) (69 atoms): 51 s on 4 vCPUs (AMD EPYC).", "r²SCAN+rVV10 search for saddles and their ends in the DFT code, with the learned potential PET-MAD choosing the steps (69 atoms): 6,891 s on 16 vCPUs (Intel Xeon).", "r²SCAN+rVV10 search for saddles and their ends in the DFT code, with the learned potential PET-MAD choosing the steps (69 atoms): 22,480 s on 32 vCPUs (Intel Xeon).", "r²SCAN+rVV10 single point, with a search for lower electronic states, 2 runs (69 atoms): 300 to 385 s each on 32 vCPUs (AMD EPYC).", "r²SCAN+rVV10 relaxation of a molecule in the DFT code, with the learned potential PET-MAD choosing the steps, 2 runs (5 atoms): 33 to 36 s each on 16 vCPUs (AMD EPYC).", "r²SCAN+rVV10 single point of a molecule in the DFT code, with a search for lower electronic states, 2 runs (5 atoms): 28 to 75 s each on 16 vCPUs (AMD EPYC, Intel Xeon).", "rev-vdW-DF2 single point of a molecule in the DFT code, with a search for lower electronic states (5 atoms): 26 s on 16 vCPUs (AMD EPYC).", "RPBE single point of a molecule in the DFT code, with a search for lower electronic states (5 atoms): 23 s on 16 vCPUs (Intel Xeon).", "rev-vdW-DF2 single point, with a search for lower electronic states, 3 runs (64 to 69 atoms): 424 to 671 s each on 16 vCPUs (AMD EPYC 9755, Intel Xeon).", "RPBE single point, with a search for lower electronic states, 3 runs (64 to 69 atoms): 349 to 1,155 s each on 16 vCPUs (AMD EPYC, Intel Xeon, Intel Xeon Platinum 8259CL).", "r²SCAN+rVV10 force constants by finite differences in the DFT code, 3 runs (5 to 69 atoms): 139 to 2,575 s each on 16 vCPUs (AMD EPYC, Intel Xeon)."]}